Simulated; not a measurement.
{"formula": "LiSmP4O12", "space_group": "C2/c", "property": "phonon spectrum", "method": {"name": "harmonic phonons by finite displacements in r²SCAN", "program": "Our DFT code for the forces and phonopy 4.13 for the interpolation, with our own scripts for the force constants and sums", "known_error": "In our tests of r²SCAN on insulators without moments, the highest optical frequency at Γ, without any longitudinal shift, was typically 1.3% from the measured one (91 crystals) and the entropy at 298 K 1.2% (62), with nine in ten within about 6 and 4%, but one soft polar mode was 30% too low."}, "notes": ["The force constants are from frozen waves at 6 distinct wavevectors, on a superlattice that is at least 14 Å across.", "The LO–TO splitting is from Born charges and ε∞ found by perturbation theory in our DFT code with r²SCAN.", "The optical frequencies at Γ are without the shift of the longitudinal modes.", "The sums over the modes are given whether or not the crystal survives to each temperature, and leave out anharmonicity and thermal expansion.", "The sums also lack the part of the 4f electrons that are held in the core.", "An instability between the calculated wavevectors could be missed, as could a weak one to a uniform strain.", "The Debye temperature is that of a Debye spectrum with the same mean frequency, and can lie far from the usual one, which rests on the sound waves.", "The dispersion's lines are in the reciprocal axes of the conventional cell, and run from Γ up to the wave that doubles the primitive cell. A point with * is interpolated, which is least sure for the lowest branches, and can make a real mode imaginary. At ζ = 0 the longitudinal modes have their shift for that direction. Only the lowest and the highest modes are listed, and … stands for the rest.", "Wavevectors q are in the reciprocal axes of the conventional cell.", "Our tests of these vibrations against measurement had no crystal with a partly filled 4f shell in the core.", "The remaining notes are on the crystal's structure and ground state.", "Sm is calculated as trivalent, with its 4f electrons held in the core, so their moment and levels are left out. Its PAW file is pslibrary's, regenerated with an added f projector that was set by agreement with VASP.", "Sm's empty 4f level may really lie below the conduction band, and narrow the gap.", "The gap in r²SCAN is usually too narrow, unless a real 4f level lies inside it."], "values": {"has_imaginary_modes": false, "highest_frequency_cm-1": 1343, "optical_frequencies_at_gamma_cm-1": [69, 79, 88, 97, 110, 115, 122, 125, 129, 131, 135, 150, 151, 153, 164, 164, 167, 171, 174, 182, 186, 194, 198, 201, 209, 220, 220, 263, 277, 280, 282, 307, 309, 315, 319, 322, 334, 335, 335, 343, 355, 358, 382, 386, 387, 391, 394, 398, 400, 415, 428, 433, 434, 448, 453, 453, 465, 472, 475, 497, 507, 508, 512, 524, 526, 540, 563, 571, 575, 592, 592, 595, 596, 679, 693, 721, 727, 749, 767, 797, 807, 916, 916, 1002, 1007, 1030, 1043, 1068, 1068, 1075, 1080, 1099, 1104, 1118, 1126, 1158, 1175, 1218, 1221, 1226, 1241, 1245, 1245, 1255, 1320], "highest_longitudinal_frequency_at_gamma_cm-1": 1335, "frequencies_at_zone_boundary_cm-1": {"q = (1, 0, 1/2)": [51, 51, 59, 59, 96, 96, 102, 102, 120, 120, 129, 129, 130, 130, 143, 143, 162, 162, 169, 169, 171, 171, 177, 177, 200, 200, 206, 206, 220, 220, 272, 272, 287, 287, 307, 307, 318, 318, 324, 324, 335, 335, 356, 356, 368, 368, 384, 384, 393, 393, 408, 408, 425, 425, 437, 437, 444, 444, 466, 466, 469, 469, 505, 505, 519, 519, 522, 522, 556, 556, 572, 572, 591, 591, 597, 597, 687, 687, 727, 727, 759, 759, 803, 803, 916, 916, 1010, 1010, 1055, 1055, 1064, 1064, 1072, 1072, 1110, 1110, 1125, 1125, 1163, 1163, 1222, 1222, 1231, 1231, 1252, 1252, 1316, 1316], "q = (0, 0, 1/2)": [59, 59, 71, 71, 92, 92, 98, 98, 106, 106, 120, 120, 132, 132, 151, 151, 153, 153, 166, 166, 174, 174, 187, 187, 202, 202, 208, 208, 220, 220, 269, 269, 281, 281, 316, 316, 317, 317, 332, 332, 335, 335, 348, 348, 367, 367, 388, 388, 394, 394, 408, 408, 433, 433, 434, 434, 440, 440, 462, 462, 472, 472, 505, 505, 517, 517, 527, 527, 547, 547, 576, 576, 590, 590, 599, 599, 686, 686, 725, 725, 764, 764, 802, 802, 916, 916, 1008, 1008, 1053, 1053, 1065, 1065, 1075, 1075, 1103, 1103, 1128, 1128, 1165, 1165, 1222, 1222, 1234, 1234, 1245, 1245, 1321, 1321], "q = (1, 0, 0)": [60, 74, 75, 84, 99, 101, 104, 105, 112, 114, 120, 122, 127, 132, 133, 137, 142, 158, 164, 166, 172, 173, 185, 190, 196, 201, 204, 213, 218, 220, 275, 276, 280, 287, 302, 308, 318, 326, 326, 332, 339, 342, 352, 356, 363, 378, 379, 384, 396, 406, 406, 412, 420, 426, 432, 438, 445, 446, 461, 465, 470, 471, 497, 507, 508, 512, 520, 530, 552, 569, 571, 572, 590, 592, 592, 605, 686, 692, 724, 726, 750, 770, 797, 807, 916, 916, 1007, 1016, 1028, 1057, 1057, 1069, 1070, 1097, 1112, 1118, 1130, 1150, 1173, 1192, 1218, 1221, 1228, 1239, 1239, 1245, 1246, 1343], "q = (1/2, 1/2, 1/2)": [68, 73, 76, 86, 97, 99, 104, 108, 115, 121, 123, 124, 126, 135, 141, 146, 154, 155, 162, 164, 168, 176, 180, 194, 196, 200, 202, 210, 215, 217, 267, 269, 275, 291, 310, 310, 315, 322, 323, 326, 335, 340, 343, 355, 357, 357, 385, 392, 396, 398, 400, 410, 424, 424, 430, 434, 434, 438, 464, 467, 476, 480, 495, 505, 528, 529, 535, 544, 554, 561, 567, 577, 592, 599, 600, 604, 695, 696, 706, 707, 781, 783, 786, 790, 955, 955, 970, 972, 1061, 1064, 1075, 1078, 1081, 1083, 1089, 1094, 1140, 1149, 1153, 1157, 1225, 1225, 1235, 1238, 1254, 1255, 1288, 1304], "q = (1/2, 1/2, 0)": [71, 75, 78, 85, 91, 100, 106, 111, 116, 117, 122, 127, 128, 132, 135, 142, 150, 157, 161, 171, 172, 176, 187, 189, 193, 201, 202, 208, 213, 216, 270, 275, 277, 285, 309, 310, 315, 320, 325, 326, 335, 335, 351, 352, 353, 365, 382, 389, 394, 400, 401, 411, 425, 427, 427, 433, 434, 436, 459, 468, 479, 484, 492, 508, 527, 534, 534, 537, 558, 560, 571, 577, 593, 599, 602, 604, 696, 696, 707, 710, 775, 778, 791, 792, 954, 959, 962, 978, 1061, 1064, 1077, 1078, 1082, 1082, 1091, 1118, 1141, 1147, 1153, 1158, 1220, 1224, 1229, 1241, 1244, 1245, 1292, 1304]}, "dispersion_cm-1": {"(ζ, 0, 0)": {"ζ = 0": [0, 0, 0, 69, 79, 88, 97, 110, 115, 122, 125, 129, 131, 137, 151, 151, 153, "…", 1242, 1245, 1245, 1255, 1320], "ζ = 1/2*": [40, 42, 70, 77, 90, 95, 95, 105, 114, 120, 121, 126, 129, 135, 141, "…", 1240, 1241, 1245, 1250, 1332], "ζ = 1": [60, 74, 75, 84, 99, 101, 104, 105, 112, 114, 120, 122, 127, 132, 133, "…", 1239, 1239, 1245, 1246, 1343]}, "(0, ζ, 0)": {"ζ = 0": [0, 0, 0, 69, 79, 88, 97, 110, 115, 122, 125, 131, 133, 135, 150, 151, 157, "…", 1241, 1245, 1255, 1279, 1322], "ζ = 1/2*": [59, 71, 85, 86, 91, 102, 106, 107, 115, 119, 120, 125, 131, 137, 137, "…", 1241, 1245, 1248, 1288, 1308], "ζ = 1": [60, 74, 75, 84, 99, 101, 104, 105, 112, 114, 120, 122, 127, 132, 133, "…", 1239, 1239, 1245, 1246, 1343]}, "(0, 0, ζ)": {"ζ = 0": [0, 0, 0, 69, 79, 88, 98, 110, 115, 122, 125, 129, 131, 135, 150, 151, 153, "…", 1245, 1245, 1255, 1319, 1320], "ζ = 1/4*": [32, 36, 57, 71, 85, 96, 98, 104, 107, 119, 120, 121, 131, 138, 142, "…", 1241, 1244, 1251, 1320, 1321], "ζ = 1/2": [59, 59, 71, 71, 92, 92, 97, 97, 106, 106, 120, 120, 132, 132, 151, 151, 153, 153, 166, 166, 174, 174, 187, 187, 202, 202, 208, 208, 220, 220, "…", 1165, 1165, 1222, 1222, 1234, 1234, 1245, 1245, 1321, 1321]}}, "density_of_states": {"bin_width_cm-1": 100, "percent_of_modes": [6, 18, 8, 15, 12, 11, 3, 5, 1, 3, 7, 5, 6, 1]}, "mean_frequency_cm-1": 528, "mean_frequency_by_element_cm-1": {"Li": 398, "Sm": 135, "P": 644, "O": 533}, "debye_temperature_of_the_mean_frequency_K": 1014, "widest_gap_cm-1": 106, "branch_groups": [{"branches": 30, "range_cm-1": [0, 225], "kinetic_energy_percent": {"O": 62, "Sm": 19, "P": 18}}, {"branches": 4, "range_cm-1": [263, 294], "kinetic_energy_percent": {"O": 80, "P": 12}}, {"branches": 42, "range_cm-1": [302, 611], "kinetic_energy_percent": {"O": 70, "P": 17, "Li": 13}}, {"branches": 4, "range_cm-1": [679, 731], "kinetic_energy_percent": {"O": 57, "P": 43}}, {"branches": 4, "range_cm-1": [749, 809], "kinetic_energy_percent": {"P": 61, "O": 38}}, {"branches": 4, "range_cm-1": [915, 1016], "kinetic_energy_percent": {"O": 82, "P": 18}}, {"branches": 12, "range_cm-1": [1028, 1192], "kinetic_energy_percent": {"O": 78, "P": 22}}, {"branches": 8, "range_cm-1": [1218, 1343], "kinetic_energy_percent": {"O": 55, "P": 45}}], "zero_point_energy_meV_per_atom": 98.3, "vibrational_free_energy_meV_per_atom": {"50 K": 98, "100 K": 97, "200 K": 90, "298 K": 77, "600 K": 7, "1000 K": -136}, "vibrational_entropy_J_per_K_mol_atoms": {"50 K": 1.0, "100 K": 3.8, "200 K": 10.0, "298 K": 15.5, "600 K": 28.4, "1000 K": 39.8}, "isochoric_heat_capacity_J_per_K_mol_atoms": {"50 K": 2.3, "100 K": 6.1, "200 K": 11.9, "298 K": 15.6, "600 K": 21.1, "1000 K": 23.3}, "isochoric_specific_heat_at_298_K_J_per_g_K": 0.593, "mean_on_site_force_constant_N_per_m": {"Li": 69, "Sm": 215, "P": 1042, "O": 393}, "rms_displacement_along_one_axis_at_298_K_Å": {"Li": 0.114, "Sm": 0.074, "P": 0.076, "O": 0.101}, "rms_displacement_along_one_axis_at_0_K_Å": {"Li": 0.083, "Sm": 0.032, "P": 0.041, "O": 0.059}, "rms_displacement_by_axis_at_298_K_Å": {"Li": {"a": 0.12, "b": 0.101, "c": 0.117}, "Sm": {"a": 0.075, "b": 0.073, "c": 0.074}, "P": {"a": 0.076, "b": 0.076, "c": 0.08}, "O": {"a": 0.103, "b": 0.098, "c": 0.101}}}, "structure": {"cell": {"a": 16.391, "b": 7.043, "c": 9.709, "beta": 126.25}, "sites": [["Li", "4e", 0, 0.2042, 0.25], ["Sm", "4e", 0, 0.7017, 0.25], ["P", "8f", 0.1379, 0.0554, 0.1624], ["P", "8f", 0.1476, 0.3455, 0.5967], ["O", "8f", 0.065, 0.0047, 0.2022], ["O", "8f", 0.0724, 0.408, 0.4164], ["O", "8f", 0.1138, 0.2193, 0.0475], ["O", "8f", 0.1294, 0.3858, 0.7266], ["O", "8f", 0.1585, 0.1208, 0.5844], ["O", "8f", 0.2442, 0.083, 0.3443]], "relaxed_in": "r²SCAN", "starting_structure": "a measured one from the Crystallography Open Database"}, "ground_state": {"method": "r²SCAN", "program": "our DFT code", "energy_above_hull_meV_per_atom": 0, "magnetic_order_without_4f_moments": "none"}, "notes_on_the_results": {"notes": ["The zone's boundary is listed only where a wave doubles the cell. The softest mode there has 43% of its kinetic energy on O, 29% on Sm and 26% on P, and moves the atoms mostly along b. O moves furthest."]}, "run_times": {"this_property": ["Our DFT code, r²SCAN single point, 247 runs: from 9 s (36 atoms, 32 k-points) to 51 s (72 atoms, 16 k-points) on 16 vCPUs (AMD EPYC), summing to 2.0 h.", "Our DFT code, r²SCAN DFPT permittivity and Born charges with their ground state (36 atoms, 24 k-points): 3.6 min on 16 vCPUs (AMD EPYC).", "phonopy, phonon spectrum and thermal properties from given force constants (36 atoms): 22 s on 4 vCPUs (AMD EPYC).", "phonopy, phonon density of states from given force constants (36 atoms): 10 s on 4 vCPUs (AMD EPYC).", "phonopy, phonon dispersion from given force constants (36 atoms): 3 s on 4 vCPUs (AMD EPYC).", "Together these used 33 vCPU-hours."]}}